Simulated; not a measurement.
{"formula": "C9H8O", "space_group": "P2_1/c", "property": "spin–orbit splittings at the band edges", "method": {"name": "r²SCAN with spin–orbit coupling", "program": "dft", "known_error": "In our tests on 11 semiconductors with no atom heavier than tellurium, r²SCAN's split-off energies were typically 5% under the measured ones (in Carrier and Wei, arXiv:cond-mat/0403409), while its gaps are usually too narrow, and its spin splittings have had only one test against measurement (Sakano et al., arXiv:1205.3005)."}, "notes": ["The bands, and so the gap, were made self-consistent with spin–orbit coupling, with no atom moved.", "The crystal has an inversion, which with time reversal keeps every level twofold, so no band's spins are split.", "Coordinates of k are in the reciprocal axes of the conventional cell.", "The remaining notes are on the crystal's structure and ground state.", "In a crystal of molecules, the gap in r²SCAN+rVV10 was typically 35 to 45% narrower than by G₀W₀ in our tests."], "structure": {"cell": {"a": 5.85, "b": 12.489, "c": 9.103, "beta": 93.34}, "sites": [["C", "4e", 0.0432, 0.1268, 0.4379], ["C", "4e", 0.076, 0.6055, 0.3629], ["C", "4e", 0.0967, 0.1374, 0.5946], ["C", "4e", 0.1422, 0.076, 0.1926], ["C", "4e", 0.1749, 0.657, 0.1198], ["C", "4e", 0.2009, 0.0864, 0.3415], ["C", "4e", 0.2339, 0.6465, 0.2689], ["C", "4e", 0.3032, 0.1261, 0.6671], ["C", "4e", 0.3231, 0.1388, 0.825], ["H", "4e", 0.047, 0.6572, 0.8396], ["H", "4e", 0.1255, 0.5975, 0.4788], ["H", "4e", 0.1594, 0.1555, 0.8763], ["H", "4e", 0.2669, 0.0446, 0.1202], ["H", "4e", 0.2958, 0.6915, 0.0472], ["H", "4e", 0.3702, 0.0624, 0.3837], ["H", "4e", 0.4022, 0.6701, 0.3136], ["H", "4e", 0.4588, 0.1086, 0.6122], ["O", "4e", 0.4977, 0.6328, 0.5991]], "relaxed_in": "r²SCAN+rVV10", "starting_structure": "a measured one from the Crystallography Open Database"}, "values": {"r²SCAN_gap_without_the_coupling_eV": 2.68, "r²SCAN_gap_with_the_coupling_eV": 2.68, "valence_top_at": "Γ", "conduction_bottom_at": "zone-boundary point k = (0.5, 0, 0)", "valence_spin_splitting_meV": 0, "valence_spin_splitting_coefficient_α_eV_Å": 0, "conduction_spin_splitting_meV": 0, "conduction_spin_splitting_coefficient_α_eV_Å": 0}, "ground_state": {"method": "r²SCAN+rVV10", "program": "dft", "energy_above_hull_meV_per_atom": 209, "magnetic_order": "none"}, "notes_on_the_results": {"notes": ["Without the coupling, the conduction edge at the zone-boundary point k = (0.5, 0, 0) has three levels within 276 meV. With it, the second pair of levels there lies 192 meV higher than the first, and the third 276 meV higher. The closest fit to one threefold level has a split-off energy of under 1 meV. That doesn't count as a value, since unrelated levels can fit so small an energy by chance.", "Without the coupling, the valence edge isn't a threefold level that lies clear of the other bands, so it gets no split-off energy.", "The remaining notes are on the crystal's structure and ground state.", "Its volume ends 7% smaller than in the measured structure from which it began. The calculation leaves out thermal and zero-point expansion."]}, "run_times": {"this_property": ["r²SCAN single point, 2 runs (72 atoms): 10 s (20 k-points) and 27 s (60 k-points) on 16 vCPUs (Intel Xeon).", "r²SCAN single point with band energies, 2 runs (72 atoms, 20 k-points): 17 s (bands at 64 k-points) and 22 s (bands at 38 k-points) on 16 vCPUs.", "r²SCAN+SOC single point with band energies (72 atoms, 20 k-points, with a search for the band edges over many further k-points): 56 s on 16 vCPUs (Intel Xeon).", "Together these used 35 vCPU-minutes."]}}